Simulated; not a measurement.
{"formula": "Ca7V3N9", "space_group": "P2_1/m", "property": "spin–orbit splittings at the band edges", "method": {"name": "r²SCAN with spin–orbit coupling", "program": "dft", "known_error": "In our tests on 11 semiconductors with no atom heavier than tellurium, r²SCAN's split-off energies were typically 5% under the measured ones (in Carrier and Wei, arXiv:cond-mat/0403409), while its gaps are usually too narrow, and its spin splittings have had only one test against measurement (Sakano et al., arXiv:1205.3005)."}, "notes": ["The bands, and so the gap, were made self-consistent with spin–orbit coupling, with no atom moved.", "The crystal has an inversion, which with time reversal keeps every level twofold, so no band's spins are split.", "Coordinates of k are in the reciprocal axes of the conventional cell."], "caution": "The crystal's structure or ground state is in some doubt; see the notes after the results.", "values": {"r²SCAN_gap_without_the_coupling_eV": 0.4, "r²SCAN_gap_with_the_coupling_eV": 0.4, "valence_top_at": "near k = (0, 0, 0.33)", "conduction_bottom_at": "near k = (0.13, 0, 0.17)", "valence_spin_splitting_meV": 0, "valence_spin_splitting_coefficient_α_eV_Å": 0, "conduction_spin_splitting_meV": 0, "conduction_spin_splitting_coefficient_α_eV_Å": 0}, "structure": {"cell": {"a": 6.035, "b": 9.939, "c": 8.953, "beta": 91.46}, "sites": [["Ca", "2e", 0.0897, 0.25, 0.2059], ["Ca", "4f", 0.0693, 0.5836, 0.1698], ["Ca", "4f", 0.2476, 0.0807, 0.5116], ["Ca", "4f", 0.4221, 0.5678, 0.8378], ["V", "2e", 0.3271, 0.25, 0.9358], ["V", "2e", 0.546, 0.25, 0.72], ["V", "2e", 0.7192, 0.25, 0.4297], ["N", "2e", 0.2237, 0.25, 0.7307], ["N", "2e", 0.4595, 0.25, 0.3367], ["N", "2e", 0.6463, 0.25, 0.9307], ["N", "4f", 0.1249, 0.6076, 0.6529], ["N", "4f", 0.2321, 0.0955, 0.0214], ["N", "4f", 0.3649, 0.6048, 0.3752]], "relaxed_in": "r²SCAN", "starting_structure": "a calculated one from the Materials Project"}, "ground_state": {"method": "r²SCAN", "program": "dft", "energy_above_hull_meV_per_atom": 28, "magnetic_order": "none"}, "notes_on_the_results": {"notes": ["Without the coupling, neither edge is a threefold level that lies clear of the other bands, so no split-off energy is given.", "The remaining notes are on the crystal's structure and ground state.", "In r²SCAN, a gap as narrow as this crystal's is often half the real one, or less."]}, "run_times": {"this_property": ["r²SCAN+SOC single point with band energies (38 atoms, 36 k-points, with a search for the band edges over many further k-points): 59 s on 16 vCPUs (AMD EPYC)."]}}